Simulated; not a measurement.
{"formula": "WCo", "space_group": "P6_3/mmc", "property": "Bader charges", "method": {"name": "r²SCAN, with Bader's analysis of the density", "program": "our DFT code", "known_error": "In our tests on over 100 crystals, our DFT code's and VASP's mean charges of an element differed by 0.01 e in the median, and by about 0.3 e at most, in perchlorates, where our DFT code's match a calculation with all the electrons."}, "notes": ["Sites are numbered by element in the order of the structure's list, and are given only where an element's atoms differ by 0.05 e or more.", "A Bader charge is not an oxidation state: in a salt it's usually smaller, and in an alloy it also counts how the atoms share the space.", "Our own script averages the atoms' charges, and gives any maximum of the density on a bond between two like atoms of a non-metal or metalloid to those atoms.", "Electrons between the atoms, as in an electride, count as an atom's unless the density has a maximum there.", "The values leave out spin–orbit coupling.", "The remaining notes are on the crystal's structure and ground state.", "r²SCAN puts the magnetic metals Cr, Fe and Co too low in energy beside many of their compounds, so one that has been made can seem unstable, most of all where that element is among its competing phases."], "caution": "The crystal's structure or ground state is in some doubt; see the notes after the results.", "structure": {"cell": {"a": 4.819, "c": 7.713}, "sites": [["W", "2a", 0, 0, 0], ["W", "4f", "1/3", "2/3", 0.0741], ["Co", "6h", 0.8249, 0.6498, 0.25]], "relaxed_in": "r²SCAN", "starting_structure": "a calculated one from the Open Quantum Materials Database"}, "values": {"mean_charges_e": {"W": 0.36, "Co": -0.36}, "charges_of_unlike_sites_e": {"W1": 0.21, "W2": 0.44}, "mean_basin_volumes_Å3": {"W": 14.9, "Co": 10.9}}, "ground_state": {"method": "r²SCAN", "program": "our DFT code", "energy_above_hull_meV_per_atom": 137, "magnetic_order": "antiferromagnetic", "kind_of_order_is_decided_in_this_method": false}, "notes_on_the_results": {"notes": ["The remaining notes are on the crystal's structure and ground state.", "Another structure of this formula, one built by analogy with a form of MoCo, in space group R-3m, lies 40 meV per atom below the crystal.", "The magnetic order is undecided, since the lowest states are too close to rank with confidence. DFT often gives a metal weak moments that the real one lacks, so this one's may not be real."]}, "run_times": {"this_property": ["Our DFT code, r²SCAN single point with Bader charges, 2 runs (12 atoms, 700 k-points, spin-polarised): 82 s to 4.2 min each on 16 vCPUs (Intel Xeon)."]}}